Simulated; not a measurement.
{"formula": "CaYAuSe3", "space_group": "P2_1/m", "property": "Bader charges", "method": {"name": "r²SCAN, with Bader's analysis of the density", "program": "our DFT code", "known_error": "In our tests on over 100 crystals, our DFT code's and VASP's mean charges of an element differed by 0.01 e in the median, and by about 0.3 e at most, in perchlorates, where our DFT code's match a calculation with all the electrons."}, "notes": ["Sites are numbered by element in the order of the structure's list, and are given only where an element's atoms differ by 0.05 e or more.", "A Bader charge is not an oxidation state: in a salt it's usually smaller, and in an alloy it also counts how the atoms share the space.", "Our own script averages the atoms' charges, and gives any maximum of the density on a bond between two like atoms of a non-metal or metalloid to those atoms.", "Electrons between the atoms, as in an electride, count as an atom's unless the density has a maximum there.", "The values leave out spin–orbit coupling."], "caution": "The crystal's structure or ground state is in some doubt; see the notes after the results.", "structure": {"cell": {"a": 7.843, "b": 4.037, "c": 9.672, "beta": 104.92}, "sites": [["Ca", "2e", 0.2387, 0.25, 0.2826], ["Y", "2e", 0.6873, 0.25, 0.1706], ["Au", "2e", 0.1204, 0.25, 0.5777], ["Se", "2e", 0.0547, 0.25, 0.8313], ["Se", "2e", 0.5824, 0.25, 0.8619], ["Se", "2e", 0.6848, 0.25, 0.471]], "relaxed_in": "r²SCAN", "starting_structure": "a calculated one from the Open Quantum Materials Database"}, "values": {"mean_charges_e": {"Ca": 1.52, "Y": 1.95, "Au": -0.2, "Se": -1.09}, "charges_of_unlike_sites_e": {"Se1": -1.1, "Se2": -1.38, "Se3": -0.79}, "mean_basin_volumes_Å3": {"Ca": 14.3, "Y": 14.8, "Au": 22.4, "Se": 32.2}}, "ground_state": {"method": "r²SCAN", "program": "our DFT code", "energy_above_hull_meV_per_atom": 67, "magnetic_order": "none"}, "notes_on_the_results": {"notes": ["The remaining notes are on the crystal's structure and ground state.", "The ground state's bands, in r²SCAN, touch or overlap only slightly, and that functional can close a real gap."]}, "run_times": {"this_property": ["Our DFT code, r²SCAN single point with Bader charges (12 atoms, 300 k-points): 17 s on 16 vCPUs (AMD EPYC)."]}}